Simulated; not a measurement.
{"step": "Ni(C2H5)Cl* → Ni(C2H4)Cl* + H*", "face": "NiAl(110)", "about": "Part of a network of reactions for the thermal atomic layer deposition of NiAl on itself. The slab was cut from the crystal at rev-vdW-DF2's lattice (a = 2.881 Å), and is 6.2 Å thick, with its lowest 50% of atoms held and Al and Ni outermost. In rev-vdW-DF2 it had the lowest surface energy of 8 endings of 5 low-index faces that aren't polar, each in its smallest cell, at chemical potentials midway between those of the film's equilibria with its two neighbouring solids. In rev-vdW-DF2's tests of this slab with Cl, CO and an adatom, a finer k-mesh than the energies' moved an energy of adsorption by up to 0.02 eV (1.2%), a wider cell (where the site was the same) by 0.01 eV (1.1%), and more held layers by 0.04 eV (2.9%), where the percentages are of those energies' mean size.", "method": "Plane-wave PAW DFT in our DFT code. rev-vdW-DF2 made the structures and vibrations, from starts that learned potentials proposed, and r²SCAN+rVV10, optB88-vdW and RPBE are single points on those structures. optB88-vdW is close kin to rev-vdW-DF2, so their agreement shows little, and RPBE has no dispersion, so it binds large fragments too weakly. A star marks what is adsorbed. Each fragment is alone in its cell on a clean face, where a film that grows is crowded and rough. Energies are electronic, with no zero-point energy unless they say so. The slab is Al32Ni32, with its lowest 32 atoms held, in a cell of 0.94 nm² by 25 Å, with a dipole correction. Its k-mesh is 2×2 shifted for structures and 3×3 for energies, which are extrapolated from a Gaussian smearing of 0.2 eV. Each energy had a search for lower electronic states. rev-vdW-DF2's also tested for a magnet, and the other methods have spin only where it found one. Wavenumbers are with the slab held still, so by the reduced mass the stretch of a bond to one of its atoms is too low, by up to about half where that atom is much the lighter. Reactants and products are each at their lowest found, and apart, from runs that aren't among those timed here. Atoms count as bonded within 1.22 times the sum of their covalent radii plus 0.1 Å, and hollows of different stacking aren't told apart.", "search": "The learned potential PET-MAD began 18 scans and 40 guesses with the bonds half made, and refined the lowest, which it also tried at 24 other places. Another learned potential climbed from 32 copies of the lowest tops. DFT tried 4 of the lowest paths, and a lower one may exist. Moves between sites and conformers are taken to be faster than the step. One calculator jumped between all these structures, which is the likely cause of any warning on its trajectory's energy.", "known_errors": ["Against 15 barriers of small molecules on Ru, Rh, Ir and NiAl, derived from measurements (three are those of functionals that match molecular beams, one of them RPBE), the mean absolute error was 0.41 eV (46% of the mean size) in rev-vdW-DF2, 0.50 (55%) in r²SCAN+rVV10, 0.35 (39%) in optB88-vdW and 0.16 (18%) in RPBE. On average rev-vdW-DF2 put the 7 from the gas 0.56 eV (77%) too low, the 5 splittings on the surface 0.29 eV (31%) too low and the 3 recombinations 0.28 eV (22%) too high. In rev-vdW-DF2, 29 differences between them of over 0.2 eV (0.87 on average) were 58% off, and 86% had the right sign. So rev-vdW-DF2 missed our pass mark (0.2 eV and 25%, with differences under 50% off and 85% right in sign). RPBE met it. Trends between faces are barely tested. No measured case had a halogen, a precursor or a large ligand, or was on Mo or a silicide.", "In all 26 whole reactions that were checked against tabulated enthalpies (of metal halides, carbonyls and RuO₄), all four methods put the way from the gaseous precursor to the film too far uphill, by a mean 1.6 to 1.9 eV a molecule (47% to 57% of the mean size). Their spread doesn't show this error, and how it's shared among the steps is unknown.", "A random 162 steps were searched again on PET-MAD alone, about three times as hard and from another seed. In rev-vdW-DF2 its top was over 0.1 eV lower (about 14% of a typical barrier) in 24, and that much higher in 11. Only 10 of the lower ones were converged saddles that lead to the products, and those were at most 0.5 eV lower.", "As a test of the program alone, VASP made r²SCAN+rVV10 single points on the same structures for 1099 steps of smaller fragments without spin. Its barriers differed from our DFT code's by a mean 0.004 eV (0.6% of their mean size), and by at most 0.03."], "outcome": "The top is a saddle that was converged on DFT's forces, with a negative curvature along its mode. DFT relaxations from its two sides gave the structures before and after it. Those could stop at 0.05 eV/Å, so either may be a shelf and no true minimum.", "top_above_the_reactants_eV": {"rev-vdW-DF2": 0.49, "r²SCAN+rVV10": 0.5, "optB88-vdW": 0.53, "RPBE": 0.52, "range": "0.04 eV, 8% of their mean size (0.04 eV without RPBE)"}, "reaction_energy_eV": {"rev-vdW-DF2": -0.17, "r²SCAN+rVV10": -0.22, "optB88-vdW": -0.12, "RPBE": -0.13, "range": "0.10 eV, 62% of their mean size (0.10 eV without RPBE)", "signs": "agree"}, "rates": {"about": "By transition-state theory, at kT/h over the highest in free energy of the top and the two sides, with no tunnelling, diffusion or count of equivalent paths. Where two fragments meet, a constant is per site, and is to be multiplied by both coverages. The adsorbate's atoms vibrate harmonically on a rigid slab, with imaginary modes and those under 50 cm⁻¹ raised to that, which understates the entropy of what is loosely bound.", "°C": [200, 300, 400], "forward": {"rev-vdW-DF2_zero_point_change_to_the_top_eV": -0.1, "rev-vdW-DF2_prefactor_over_the_top_at_300_°C_per_s": "4.0e+12", "log10_rate_constant_per_s": {"rev-vdW-DF2": [8.4, 9.2, 9.7], "r²SCAN+rVV10": [8.3, 9.1, 9.6], "optB88-vdW": [8.0, 8.8, 9.4], "RPBE": [8.1, 9.0, 9.5], "range": [0.4, 0.4, 0.3], "range_without_RPBE": [0.4, 0.4, 0.3]}}, "backward": {"rev-vdW-DF2_zero_point_change_to_the_top_eV": 0.0, "rev-vdW-DF2_prefactor_over_the_top_at_300_°C_per_s": "8.3e+12", "log10_rate_constant_per_s": {"rev-vdW-DF2": [5.8, 7.1, 8.0], "r²SCAN+rVV10": [5.2, 6.5, 7.5], "optB88-vdW": [5.9, 7.1, 8.0], "RPBE": [5.9, 7.2, 8.1], "range": [0.7, 0.7, 0.6], "range_without_RPBE": [0.7, 0.6, 0.5]}}}, "in_rev-vdW-DF2": {"apart": {"Ni(C2H5)Cl*": "Ni to 2 Al and 2 Ni; C to 1 Al; Cl to 1 Al", "Ni(C2H4)Cl*": "Ni to 2 Al and 2 Ni; Cl to 1 Al", "H*": "H to 1 Al and 2 Ni"}, "along_the_path": {"before": {"eV_against_the_top_on_the_structures_mesh": -0.46, "parting_C5–H7_Å": 1.1, "bonded": "Ni to 2 Al and 2 Ni; C to 1 Al; Cl to 1 Al"}, "top": {"eV_against_the_top_on_the_structures_mesh": 0.0, "parting_C5–H7_Å": 1.44, "bonded": "Ni to 2 Al and 2 Ni; Cl to 1 Al"}, "after": {"eV_against_the_top_on_the_structures_mesh": -0.5, "parting_C5–H7_Å": 2.62, "bonded": "Ni to 2 Al and 2 Ni; H to 1 Ni; Cl to 1 Al"}}, "at_the_top": {"bonds_to_the_slab_Å": {"Ni1–Ni(s)": [2.35, 2.48], "Ni1–Al(s)": [2.38, 2.7], "Cl9–Al(s)": [2.28]}, "own_bonds_Å": {"Ni1–C2": 1.98, "C2–H3": 1.09, "C2–H4": 1.09, "Ni1–C5": 2.08, "C2–C5": 1.44, "C5–H6": 1.1, "Ni1–H7": 1.57, "C5–H8": 1.09, "Ni1–Cl9": 2.55}, "bader_charge_e": -0.96, "bader_charges_e": {"Ni1": -0.14, "C2": -0.13, "H3": 0.04, "H4": 0.05, "C5": -0.1, "H6": 0.04, "H7": -0.03, "H8": 0.06, "Cl9": -0.75}, "work_function_eV": {"clean": 4.89, "with_it": 4.65}, "d_band_centre_of_the_bonded_atoms_when_clean_eV": -1.53, "largest_move_of_a_slab_atom_Å": 0.22, "wavenumbers_cm-1": "865i 56 58 77 112 125 142 147 176 241 422 507 513 678 807 881 1033 1086 1155 1205 1403 1448 1642 2991 3028 3070 3116", "structure_Å": "Ni1 0.00 0.00 1.63; C2 -0.63 0.62 3.40; H3 -1.27 1.51 3.33; H4 0.25 0.72 4.03; C5 -1.21 -0.68 3.18; H6 -2.30 -0.72 3.06; H7 -0.98 -1.21 1.86; H8 -0.79 -1.52 3.73; Cl9 2.05 -1.26 2.47; Al(s) -1.49 0.93 0.03; Al(s) 1.79 -1.44 0.21; Ni(s) 1.09 0.98 -0.20; Ni(s) -0.75 -1.56 -0.15"}}, "run_times": ["a search for a fragment's poses with the learned potential PET-MAD (73 atoms): 815 s on 16 vCPUs (Intel Xeon).", "a search for a step's saddles with the learned potential PET-MAD (73 atoms): 970 s on 16 vCPUs (Intel Xeon).", "rev-vdW-DF2 search for a saddle and its ends in our DFT code, with the learned potential PET-MAD choosing the steps, 2 runs (73 atoms): 761 to 828 s each on 16 vCPUs (Intel Xeon).", "rev-vdW-DF2 relaxation of a slab in our DFT code (64 atoms): 23 s on 16 vCPUs (AMD EPYC).", "rev-vdW-DF2 single point on a slab in our DFT code, with a search for lower electronic states, 3 runs (64 to 73 atoms): 12 to 166 s each on 16 vCPUs (AMD EPYC).", "r²SCAN+rVV10 single point on a slab in our DFT code, with a search for lower electronic states, 2 runs (64 to 73 atoms): 68 to 102 s each on 16 vCPUs (AMD EPYC).", "optB88-vdW single point on a slab in our DFT code, with a search for lower electronic states, 2 runs (64 to 73 atoms): 25 to 29 s each on 16 vCPUs (AMD EPYC).", "RPBE single point on a slab in our DFT code, with a search for lower electronic states, 2 runs (64 to 73 atoms): 17 to 31 s each on 16 vCPUs (AMD EPYC).", "searches for saddles and their ends with a learned potential, and not DFT (73 atoms): 30 s on one shared H100.", "rev-vdW-DF2 force constants of an adsorbate by finite differences in our DFT code, 2 runs (73 atoms): 280 to 674 s each on 16 vCPUs (AMD EPYC, Intel Xeon)."]}